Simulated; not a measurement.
{"formula": "Lu3Au3Sb4", "space_group": "I-43d", "property": "effective masses", "method": {"name": "r²SCAN without spin–orbit coupling or phonons, as the bare bands' conductivity masses, averaged over each edge's carriers at 300 K", "program": "The DFT code and BoltzTraP2 26.3.1", "known_error": "In our tests against HSE06 with spin–orbit coupling, r²SCAN's mean masses were 8% off for the electrons of 12 semiconductors and 13% off for the holes of nine, which were mostly too light."}, "notes": ["The distance to the next band is the least at one k-point, among the states within 0.1 eV of the edge.", "Spin–orbit coupling on its heavy atoms can change the masses markedly.", "Coordinates of k are in the reciprocal axes of the conventional cell."], "caution": "The crystal's structure or ground state is in some doubt; see the notes after the results.", "structure": {"cell": {"a": 9.793}, "sites": [["Lu", "12a", 0.375, 0, 0.25], ["Au", "12b", 0.875, 0, 0.25], ["Sb", "16c", 0.0888, 0.0888, 0.0888]], "relaxed_in": "r²SCAN", "starting_structure": "a calculated one from the Materials Project"}, "values": {"electron_mass_mₑ": 0.26, "electron_density_of_states_mass_mₑ": 0.64, "effective_density_of_conduction_states_at_300_K_per_cm3": 1.3e+19, "conduction_bottom_at": "Γ", "distance_to_the_next_conduction_band_eV": 0.0, "hole_mass_mₑ": 0.76, "hole_density_of_states_mass_mₑ": 3.7, "effective_density_of_valence_states_at_300_K_per_cm3": 1.8e+20, "valence_top_at": "near k = (0.26, 0.26, 0)", "distance_to_the_next_valence_band_eV": 0.0}, "ground_state": {"method": "r²SCAN", "program": "dft", "energy_above_hull_meV_per_atom": 0, "magnetic_order": "none"}, "notes_on_the_results": {"notes": ["Two bands meet at the conduction bottom, to within 5 meV.", "The remaining notes are on the crystal's structure and ground state.", "Without spin–orbit coupling, a narrow gap in r²SCAN of a compound of Sb, Te, Hg or Tl can be too wide as well as too narrow."]}, "run_times": {"this_property": ["r²SCAN single point with band energies, 2 runs (20 atoms, 4×4×4 k-mesh): 20 s (bands at 1 k-point) and 28 s (bands at 10 k-points) on 4 vCPUs (AMD EPYC).", "r²SCAN single point with band energies, 6 runs (20 atoms, 4×4×4 k-mesh): from 38 s (bands at 65 k-points) to 4.0 min (bands at 320 k-points) on 16 vCPUs, summing to 13 min.", "BoltzTraP2, band interpolation and Boltzmann transport (20 atoms, 5 bands, 496 irreducible k-points): 6 s on 4 vCPUs (Intel Xeon).", "Together these used 3.6 vCPU-hours."]}}